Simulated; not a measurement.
{"formula": "Sr6As2PI3", "space_group": "C2/m", "property": "band gap", "method": {"name": "HSE06, without phonons or spin–orbit coupling, but for the values that name the coupling", "program": "dft", "known_error": "In our tests on 150 semiconductors to which it gave 1 to 4 eV, HSE06 missed the measured gap by 0.3 eV on average, and was up to about 1 eV too narrow in ionic ones."}, "notes": ["The change that spin–orbit coupling makes to the gap is from HSE06 made self-consistent with it.", "In our tests on 16 gaps under 4 eV, HSE06 with the coupling was 0.2 eV narrower than measured on average, and it can be 1 eV narrower in an ionic crystal.", "Coordinates of k are in the reciprocal axes of the conventional cell."], "values": {"band_gap_eV": 2.15, "gap_type": "indirect", "valence_top_at": "Γ", "conduction_bottom_at": "zone-boundary point k = (0.5, 0.5, −0.5)", "least_direct_gap_eV": 2.3, "least_direct_gap_at": "zone-boundary point k = (0.5, 0.5, −0.5)", "band_gap_with_spin_orbit_eV": 2.07, "least_direct_gap_with_spin_orbit_eV": 2.28}, "structure": {"cell": {"a": 7.9, "b": 13.683, "c": 8.2, "beta": 108.73}, "sites": [["Sr", "4i", 0.2626, 0, 0.8014], ["Sr", "8j", 0.2306, 0.1644, 0.1985], ["As", "4g", 0, 0.3333, 0], ["P", "2a", 0, 0, 0], ["I", "2d", 0, 0.5, 0.5], ["I", "4h", 0, 0.1671, 0.5]], "relaxed_in": "r²SCAN+rVV10", "starting_structure": "a calculated one from the Alexandria database"}, "ground_state": {"method": "r²SCAN+rVV10", "program": "dft", "energy_above_hull_meV_per_atom": 0, "band_gap_eV": 1.76, "band_gap_with_spin_orbit_eV": 1.69, "magnetic_order": "none"}, "run_times": {"this_property": ["HSE06 single point with band energies, 2 runs (12 atoms): 16 s (3×3×3 k-mesh, bands at 6 k-points) and 24 s (12 k-points, bands at 1 k-point) on 16 vCPUs.", "HSE06+SOC single point with band energies (12 atoms, 12 k-points, bands at 1 k-point): 68 s on 32 vCPUs (Intel Xeon).", "Together these used 47 vCPU-minutes."]}}